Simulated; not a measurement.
{"formula": "Mn5Si3", "space_group": "P6_3/mcm", "property": "magnetic ordering temperature, exchange couplings and magnons", "method": {"name": "r²SCAN linear response, with a classical Monte Carlo", "program": "The DFT code and UppASD 6.0.2"}, "notes": ["The spins are turned slightly, with all the electrons free to relax, and the energy is mapped on E = −Σ J e·e over pairs of unit vectors, so a positive J favours parallel spins.", "The model leaves out anisotropy, which can hold a collinear order against a small gain.", "The Curie–Weiss temperature is much rougher than an ordering temperature, and can have the wrong sign where couplings compete.", "A coupling's neighbours are the number of such pairs that an atom of its first site has, on average.", "An element's sites are numbered as they come in the structure.", "The remaining notes are on the crystal's structure and ground state.", "r²SCAN can give a metal moments that are too large, or that the real one lacks, and can choose the wrong order.", "r²SCAN's large moments on Mn made several metals' volumes over 5% too large in our tests."], "caution": "Some of these results are doubtful; see the notes after them.", "structure": {"cell": {"a": 6.961, "c": 4.822}, "sites": [["Mn", "4d", "1/3", "2/3", 0], ["Mn", "6g", 0.2428, 0, 0.25], ["Si", "6g", 0.5999, 0, 0.25]], "relaxed_in": "r²SCAN", "starting_structure": "a measured one from the Crystallography Open Database"}, "values": {"curie_temperature_K": null, "mean_field_temperature_K": null, "curie_weiss_temperature_K": 1080, "model_keeps_the_order": false, "magnon_bandwidth_meV": null, "mean_spins_with_what_they_induce_μB": {"Mn1": 2.23, "Mn2": 3.2}, "chief_couplings": [{"pair": "Mn1–Mn1", "distance_Å": 2.41, "neighbours": 2, "J_meV": 86.1}, {"pair": "Mn1–Mn1", "distance_Å": 4.02, "neighbours": 3, "J_meV": -33.9}, {"pair": "Mn1–Mn1", "distance_Å": 4.82, "neighbours": 2, "J_meV": 16.9}, {"pair": "Mn2–Mn2", "distance_Å": 2.93, "neighbours": 2, "J_meV": 16.6}, {"pair": "Mn2–Mn2", "distance_Å": 2.94, "neighbours": 4, "J_meV": 35.2}, {"pair": "Mn2–Mn2", "distance_Å": 4.15, "neighbours": 2, "J_meV": 32.7}, {"pair": "Mn1–Mn2", "distance_Å": 2.95, "neighbours": 6, "J_meV": 39.1}, {"pair": "Mn1–Mn2", "distance_Å": 4.52, "neighbours": 6, "J_meV": -7.3}]}, "measured": ["The measured magnetic order is antiferromagnetic, non-collinear, on a bulk sample, at low temperature (quoted by Kang et al., arXiv:2403.14215, 2024).", "The measured Néel temperature is 99 K, on a bulk sample (quoted by Kang et al., arXiv:2403.14215, 2024).", "A real order can be non-collinear, or repeat over a longer distance than any of the few arrangements that are calculated.", "Measured: Curie-Weiss temperature -9.1 K (hexagonal)."], "ground_state": {"method": "r²SCAN", "program": "dft", "energy_above_hull_meV_per_atom": 0, "magnetic_order": "ferromagnetic"}, "notes_on_the_results": {"notes": ["In this calculation it is a metal.", "All of one atom's couplings add up to: Mn1 +302, Mn2 +284 meV. The model fades them out between 12 and 24 Å, and each sum is of the faded ones, though the chief couplings are given whole. Couplings that aren't listed change these sums markedly.", "Cooled in UppASD, the model ends in a spiral or canted state, 6.1 meV per spin below this order. That gain is 4.1% of the cooled state's energy. In that state the Mn1–Mn2 pairs at 2.95 Å that are parallel in this order have a mean cosine of +0.64, and the Mn1–Mn1 pairs at 4.02 Å that are parallel in this order have a mean cosine of −0.17.", "In a classical Monte Carlo (UppASD) the cooled state orders at 1010 K, against 1520 K in mean field. Since that state isn't the collinear order that was calculated, neither of its temperatures is given as a value. Couplings from small turns may not hold so far from the calculated order, so they suggest only that turning some spins would lower it.", "The response is on a k-mesh of 490 points, with a smearing of 0.1 eV.", "A metal's distant couplings converge slowly. In our test on 142 metals of up to 16 atoms, by the force theorem, a k-mesh 1.5 times as fine, with the couplings faded out by 36 Å, changed the mean-field temperature by a median 1%. It changed those stiffnesses and magnon speeds that we would give as values by a median 3%, and one in ten by over 14%, and it reversed the order's stability against small turns in 9 of the metals."]}, "run_times": {"this_property": ["r²SCAN single point (16 atoms, 96 k-points, spin-polarised, light settings): 56 s on 4 vCPUs (Intel Xeon).", "r²SCAN single point with exchange couplings (16 atoms, 490 k-points, spin-polarised): 7.7 min on 16 vCPUs (Intel Xeon).", "UppASD, classical Heisenberg Monte Carlo temperature scan with the model's ground state (10 spins and 14,268 couplings per cell, supercells of some thousands of spins): 11 min on 4 vCPUs (AMD EPYC).", "Together these used 2.9 vCPU-hours."]}}